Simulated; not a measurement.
{"formula": "Ba4OCl6", "space_group": "P6_3mc", "property": "electronic permittivity and Born charges", "method": {"name": "HSE06 perturbation theory, with the ions held, on the structure from r²SCAN+rVV10", "program": "dft", "known_error": "In our tests of HSE06 on 19 crystals without moments, the electronic permittivity was typically 2% from the measured one, and at worst 35% too low."}, "notes": ["The indices and the reflectance, at normal incidence, hold well below the gap and above the vibrations, and the polarisability is by Clausius and Mossotti's relation. A single permittivity is a mean over directions, and the single index and the reflectance follow from the mean electronic permittivity. The principal indices are listed lowest first, and the birefringence is their spread.", "Tensors have x along a and y in the plane of a and b, and a Born tensor is that of the atom at its site's listed position, with a row for each direction of the field. An element's sites are numbered in the structure's order.", "The structure's stability wasn't tested in HSE06.", "The remaining notes are on the crystal's structure and ground state.", "The gap of a halide in r²SCAN+rVV10 is typically 25 to 35% too narrow, by our tests."], "structure": {"cell": {"a": 9.968, "c": 7.487}, "sites": [["Ba", "2b", "1/3", "2/3", 0], ["Ba", "6c", 0.1955, 0.8045, 0.4349], ["O", "2b", "1/3", "2/3", 0.3333], ["Cl", "6c", 0.1448, 0.8552, 0.0325], ["Cl", "6c", 0.4716, 0.5284, 0.7199]], "relaxed_in": "r²SCAN+rVV10", "starting_structure": "a measured one from the Crystallography Open Database"}, "values": {"electronic_permittivity": 2.94, "refractive_index": 1.71, "principal_refractive_indices": [1.713, 1.713, 1.716], "birefringence": 0.003, "reflectance_below_the_gap": 0.069, "electronic_polarisability_Å3_per_formula_unit": 30.2, "electronic_permittivity_tensor": [[2.93, 0, 0], [0, 2.93, 0], [0, 0, 2.94]], "born_charges_e": [{"site": "Ba1", "mean": 2.57, "tensor": [[2.33, 0, 0], [0, 2.33, 0], [0, 0, 3.04]]}, {"site": "Ba2", "mean": 2.58, "tensor": [[2.67, -0.02, -0.19], [-0.02, 2.64, 0.11], [-0.2, 0.11, 2.44]]}, {"site": "O", "mean": -2.52, "tensor": [[-2.5, 0, 0], [0, -2.5, 0], [0, 0, -2.55]]}, {"site": "Cl1", "mean": -1.29, "tensor": [[-1.21, -0.23, -0.12], [-0.23, -1.47, 0.07], [-0.12, 0.07, -1.2]]}, {"site": "Cl2", "mean": -1.31, "tensor": [[-1.32, 0.11, -0.07], [0.11, -1.19, 0.04], [-0.06, 0.03, -1.41]]}]}, "ground_state": {"method": "r²SCAN+rVV10", "program": "dft", "energy_above_hull_meV_per_atom": 0, "magnetic_order": "none"}, "run_times": {"this_property": ["HSE06 single point (22 atoms, 2×2×2 k-mesh): 15 s on 16 vCPUs (AMD EPYC).", "HSE06 DFPT permittivity and Born charges with their ground state (22 atoms, 2×2×2 k-mesh, further k-points of its own for the field's response): 53 s on 32 vCPUs (AMD EPYC).", "Together these used 32 vCPU-minutes."]}}